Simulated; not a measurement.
{"formula": "TlGa2NpBr6", "space_group": "P2_1/c", "property": "Mössbauer parameters", "of": {"nucleus": "237Np"}, "method": {"name": "r²SCAN", "program": "dft", "known_error": "In our tests its isomer shifts missed 6 measured ones by 6 mm/s on average, of a range of 92."}, "notes": ["The parameters are for atoms at rest. They are calculated with harder PAW data than usual. Velocities are for the γ ray of 59.54 keV. They are calculated without the U, on the structure and in the magnetic order that r²SCAN+U gave. The coupling is eQVzz, for the ground level's tabulated quadrupole moment Q of +3886 mb (Stone, IAEA, INDC(NDS)-0833, 2021).", "The isomer shift is against NpAl₂, from the density at the nucleus by a straight line that is fitted to the measured shifts of 6 sites. So few sites, of which only one is in a metal, make the known error itself unsure. The one of Np(VI) was missed by 16 mm/s when it was left out of the fit. We haven't compared this nucleus's calculated couplings with measured ones.", "Spin–orbit coupling is left out, which can move the gradients at and beside Tl and Np. In our tests it moved some heavy elements' by next to nothing, and Bi's in Bi₂Se₃ by over half.", "The gradients are those of the magnetic state, whose order, uneven filling of the orbitals or slight distortion can give a site a gradient or an asymmetry that the structure's symmetry forbids.", "The remaining notes are on the crystal's structure and ground state.", "The ground state's moments on neptunium are the spins alone, without the orbital moments that spin–orbit coupling brings. The real moments on neptunium, and their order, may be quite different, or they may vanish.", "With spin–orbit coupling a gap in r²SCAN+U is usually too narrow, so it needn't be nearer the real one than the gap without.", "r²SCAN+U can choose the wrong magnetic order, or give one to a crystal that really has none."], "caution": "The crystal's structure or ground state is in some doubt; see the notes after the results.", "structure": {"cell": {"a": 7.581, "b": 8.485, "c": 12.949, "beta": 122.22}, "sites": [["Tl", "2a", 0, 0, 0], ["Ga", "4e", 0.2127, 0.0582, 0.7358], ["Np", "2d", 0.5, 0, 0.5], ["Br", "4e", 0.115, 0.1536, 0.4424], ["Br", "4e", 0.2723, 0.705, 0.4126], ["Br", "4e", 0.4449, 0.0785, 0.2649]], "relaxed_in": "r²SCAN+U (U = 1 eV on Np)", "starting_structure": "a calculated one from the Alexandria database"}, "values": {"sites": {"Np": {"isomer_shift_mm_per_s": 29, "quadrupole_coupling_mm_per_s": null}}}, "ground_state": {"method": "r²SCAN+U", "program": "dft", "energy_above_hull_meV_per_atom": 106, "magnetic_order": "ferromagnetic", "kind_of_order_is_decided_in_this_method": false}, "notes_on_the_results": {"notes": ["At Np the calculation gives a quadrupole coupling eQVzz of −22.12 mm/s, from Vzz = −11.3 at 54° to its shortest bond (to Br) and η = 0.59, with Vzz in 10²¹ V/m².", "No quadrupole coupling is given as a value, since the f shell may be partly filled, and this calculation can't be relied on for which of its orbitals are filled.", "No hyperfine field is given, since at Np it usually comes mostly from the 5f electrons' orbital moment, which needs spin–orbit coupling.", "The remaining notes are on the crystal's structure and ground state.", "The crystal's relaxation moved far from the starting structure.", "The magnetic order is undecided, since the lowest states are too close to rank with confidence. The spins lie 7.6 Å or more apart and hardly couple, so they would be paramagnetic at all but the lowest temperatures.", "The electrons with a U may settle in several states, and this is the lowest that a search found in this cell."]}, "run_times": {"this_property": ["r²SCAN single point, 2 runs (20 atoms, spin-polarised): 41 s (18 k-points) and 62 s (60 k-points) on 16 vCPUs (Intel Xeon).", "r²SCAN single point with electric field gradients (20 atoms, 60 k-points, spin-polarised, 800 eV cutoff): 7.3 min on 16 vCPUs (Intel Xeon).", "Together these used 2.4 vCPU-hours."]}}